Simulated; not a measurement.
{"formula": "SrZrTiIr2", "space_group": "I-4m2", "property": "plasma frequency and Fermi velocity", "method": {"name": "r²SCAN", "program": "The DFT code and BoltzTraP2 26.3.1", "known_error": "In our tests on 28 metals, its plasma frequencies missed the measured ones by 13% in the median and were mostly too high, most of all in the magnets Fe and FeSn, at 1.7 and 2.6 times the measured."}, "notes": ["BoltzTraP2 interpolated the bands from 1183 irreducible k-points. The sums over the Fermi surface are at 300 K, without spin–orbit coupling. The plasma frequency is Drude's, unscreened. All electrons are taken to have one mean free path λ, which isn't calculated. Correlations that make electrons heavier are left out."], "structure": {"cell": {"a": 4.421, "c": 11.096}, "sites": [["Sr", "2a", 0, 0, 0], ["Zr", "2c", 0, 0.5, 0.25], ["Ti", "2d", 0, 0.5, 0.75], ["Ir", "4e", 0, 0, 0.3802]], "relaxed_in": "r²SCAN", "starting_structure": "a calculated one from the Alexandria database"}, "values": {"plasma_frequency_eV": 3.08, "rms_fermi_velocity_1e5_m_per_s": 3.18, "resistivity_times_mean_free_path_1e-16_ohm_m2": 18.7, "lowest_plasma_frequency_eV": 2.88, "highest_plasma_frequency_eV": 3.44, "resistivity_times_mean_free_path_along_best_axis_1e-16_ohm_m2": 14.7, "resistivity_times_mean_free_path_along_worst_axis_1e-16_ohm_m2": 21.7}, "ground_state": {"method": "r²SCAN", "program": "dft", "energy_above_hull_meV_per_atom": 87, "magnetic_order": "none"}, "notes_on_the_results": {"notes": ["The plasma frequency is 2.88 eV in the ab plane and 3.44 along c, with a root mean square of 3.08. On their own k-mesh, these sums have 0.78 states per eV and atom at the Fermi level.", "The resistivity times λ is 21.7 × 10⁻¹⁶ Ω m² in the ab plane and 14.7 along c, with a harmonic mean of 18.7."]}, "run_times": {"this_property": ["r²SCAN single point with band energies, 5 runs (5 atoms, 400 k-points): from 18 s to 46 s (both of those: bands at 320 k-points) on 4 vCPUs, summing to 2.5 min.", "r²SCAN single point with band energies, 2 runs (5 atoms, 400 k-points): 10 s (bands at 1,183 k-points) and 18 s (bands at 444 k-points) on 16 vCPUs.", "BoltzTraP2, band interpolation and Boltzmann transport, 4 runs (5 atoms, 4 bands): from 3 s (89 irreducible k-points) to 10 s (1,183 irreducible k-points) on 4 vCPUs (AMD EPYC), summing to 21 s.", "Together these used 19 vCPU-minutes."]}}